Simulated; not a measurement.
{"formula": "Mg2In2S5", "space_group": "P-3m1", "property": "electronic permittivity and Born charges", "method": {"name": "HSE06 perturbation theory, with the ions held, on the structure from r²SCAN+rVV10", "program": "dft", "known_error": "In our tests of HSE06 on 19 crystals without moments, the electronic permittivity was typically 2% from the measured one, and at worst 35% too low."}, "notes": ["Those differ slightly, which adds to the error of any difference between the runs, and can by itself fail a check.", "The indices and the reflectance, at normal incidence, hold well below the gap and above the vibrations, and the polarisability is by Clausius and Mossotti's relation. A single permittivity is a mean over directions, and the single index and the reflectance follow from the mean electronic permittivity. The principal indices are listed lowest first, and the birefringence is their spread.", "Tensors have x along a and y in the plane of a and b, and a Born tensor is that of the atom at its site's listed position, with a row for each direction of the field. An element's sites are numbered in the structure's order.", "The structure's stability wasn't tested in HSE06.", "The remaining notes are on the crystal's structure and ground state.", "The gap in r²SCAN+rVV10 is typically 20 to 30% too narrow, by our tests."], "caution": "Some of these results are doubtful; see the notes after them.", "values": {"electronic_permittivity": 5.12, "refractive_index": 2.26, "principal_refractive_indices": [2.255, 2.255, 2.279], "birefringence": 0.024, "reflectance_below_the_gap": 0.15, "electronic_polarisability_Å3_per_formula_unit": 27.7, "electronic_permittivity_tensor": [[5.09, 0, 0], [0, 5.09, 0], [0, 0, 5.2]], "born_charges_e": [{"site": "Mg", "mean": 2.3, "tensor": [[2.41, 0, 0], [0, 2.41, 0], [0, 0, 2.09]]}, {"site": "In", "mean": 2.66, "tensor": [[2.86, 0, 0], [0, 2.86, 0], [0, 0, 2.27]]}, {"site": "S1", "mean": -2.47, "tensor": [[-2.56, 0, 0], [0, -2.56, 0], [0, 0, -2.28]]}, {"site": "S2", "mean": -1.98, "tensor": [[-2.37, 0, 0], [0, -2.37, 0], [0, 0, -1.2]]}, {"site": "S3", "mean": -1.75, "tensor": [[-1.62, 0, 0], [0, -1.62, 0], [0, 0, -2.02]]}]}, "structure": {"cell": {"a": 3.844, "c": 15.646}, "sites": [["Mg", "2d", "1/3", "2/3", 0.0952], ["In", "2d", "1/3", "2/3", 0.6711], ["S", "1a", 0, 0, 0], ["S", "2d", "1/3", "2/3", 0.4025], ["S", "2d", "1/3", "2/3", 0.8229]], "relaxed_in": "r²SCAN+rVV10", "starting_structure": "a calculated one, made by putting other elements into a structure from the Materials Project or the Crystallography Open Database and relaxing it with the learned potential PET-OMat"}, "ground_state": {"method": "r²SCAN+rVV10", "program": "dft", "energy_above_hull_meV_per_atom": 41, "magnetic_order": "none"}, "notes_on_the_results": {"notes": ["The field's k-mesh was a little too coarse. So HSE06's response is corrected by two thirds of the change that r²SCAN shows from that mesh to a converged one, since HSE06's electronic permittivity changed by about that share in our tests. Uncorrected, the mean electronic permittivity is 5.04."]}, "run_times": {"this_property": ["HSE06 single point (9 atoms, 36 k-points): 11 s on 16 vCPUs (Intel Xeon).", "HSE06 DFPT permittivity and Born charges with their ground state (9 atoms, 36 k-points): 4.9 min on 16 vCPUs (Intel Xeon).", "r²SCAN DFPT permittivity and Born charges with their ground state (9 atoms, 36 k-points): 63 s on 4 vCPUs (Intel Xeon).", "r²SCAN DFPT permittivity and Born charges with their ground state (9 atoms, 98 k-points, further k-points of its own for the field's response): 29 s on 4 vCPUs (Intel Xeon 6975P-C).", "Together these used 87 vCPU-minutes."]}}